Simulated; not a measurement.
{"formula": "Rb3La2YO6", "space_group": "C2/m", "property": "relaxed structure and formation energy", "method": {"name": "r²SCAN", "program": "dft", "known_error": "On oxides and halides in our tests, it missed measured formation enthalpies by 0.07 eV per atom and volumes by 1% on average. Its competing phases and elements may have used any of our builds. Put on one zero, their energies agreed within 0.13 meV per atom in nine of ten, but about one magnetic run in fifty ended in another state."}, "notes": ["A learned potential took the relaxation's first steps, and DFT finished it. No distortion of lower symmetry was looked for, except any that an order of spins or orbitals brings, so the crystal may be unstable against one.", "The hull is built from a list of measured and predicted phases of these elements, in the same method. Most of those were relaxed by a learned potential and then loosely by DFT, which in a few left the potential's cell as it was.", "In our tests the cohesive energies of 22 transition metals missed by 0.4 eV per atom on average, and a compound carries its elements' errors in proportion.", "A label such as Rb1 counts that element's sites, in the structure's order.", "Our list of phases has no other structure of this formula, so none was compared.", "The gap in r²SCAN is typically 20 to 30% too narrow, by our tests."], "values": {"formation_energy_eV_per_atom": -2.862, "energy_above_hull_meV_per_atom": 8, "cohesive_energy_eV_per_atom": 5.47, "band_gap_eV": 3.86, "gap_is_direct": false, "least_direct_gap_eV": 3.94, "density_g_per_cm3": 5.28, "volume_Å3_per_atom": 18.85, "magnetic_order": "none", "dimensions_of_bonding": 3, "is_polar": false, "nearest_neighbours_Å": {"Y–O": 2.33, "La–O": 2.46, "Rb–O": 2.92}, "neighbours": {"Rb1": "6 O (4 at 2.94 and 2 at 3.03 Å) [RbO₆ octahedron, angles 73 to 107°]", "Rb2": "6 O (2 at 2.92, 2 at 2.93 and 2 at 3.05 Å) [RbO₆ octahedron, angles 73 to 105°]", "La": "6 O at 2.46 Å [LaO₆ octahedron, angles 78 to 99°]", "Y": "6 O at 2.33 Å [YO₆ octahedron, angles 83 to 97°]", "O1": "1 Y at 2.33 Å, 2 La at 2.46 Å and 3 Rb (2 at 2.92 and 1 at 3.03 Å)", "O2": "1 Y at 2.33 Å, 2 La at 2.46 Å and 3 Rb (1 at 2.93, 1 at 2.94 and 1 at 3.05 Å)"}, "shortest_distances_of_other_pairs_Å": {"Rb–Rb": 3.6, "La–La": 3.65, "La–Y": 3.65, "Rb–Y": 3.88, "Rb–La": 3.89}, "lowest_mixture_of_other_formulas": [{"formula": "RbLaO2", "space_group": "R-3m", "share_of_atoms": 0.667, "formation_energy_eV_per_atom": -2.827, "structure_is_from": "the Materials Project"}, {"formula": "RbYO2", "space_group": "R-3m", "share_of_atoms": 0.333, "formation_energy_eV_per_atom": -2.955, "structure_is_from": "the Materials Project"}], "energy_above_that_mixture_meV_per_atom": 8}, "structure": {"cell": {"a": 6.324, "b": 10.953, "c": 6.862, "beta": 107.87}, "sites": [["Rb", "2a", 0, 0, 0], ["Rb", "4g", 0, 0.3355, 0], ["La", "4h", 0, 0.1668, 0.5], ["Y", "2d", 0, 0.5, 0.5], ["O", "4i", 0.2418, 0, 0.6802], ["O", "8j", 0.2191, 0.3409, 0.6802]], "relaxed_in": "r²SCAN", "before_relaxation": {"source": "a calculated one from the Alexandria database", "space_group": "C2/m", "cell": {"a": 6.361, "b": 11.023, "c": 6.921, "beta": 107.8}, "sites": [["Rb", "2a", 0, 0, 0], ["Rb", "4g", 0, 0.3354, 0], ["La", "4h", 0, 0.1667, 0.5], ["Y", "2d", 0, 0.5, 0.5], ["O", "4i", 0.2392, 0, 0.679], ["O", "8j", 0.2198, 0.3399, 0.6791]]}}, "notes_on_the_results": {"notes": ["Through its 6 O, La shares edges with 3 La and 3 Y. Through its 6 O, Y shares edges with 6 La. That count leaves out Rb.", "The formation energy is relative to bcc Rb, double hcp La, hcp Y (ferromagnetic in r²SCAN, unlike the real metal; the moments lower that metal by about 40 meV per Y atom) and O₂ molecules.", "No moments survive from a start with parallel spins.", "The band gap is indirect, from a point near k = (0.09, 0, 0.26) to the zone-boundary point k = (0, 1, 0). The least direct gap lies at the zone-boundary point k = (0, 1, 0). Here k is in the reciprocal axes of the conventional cell."]}, "run_times": {"relaxation_and_ground_state": ["The learned potential PET-MAD, first guess at the structure, which DFT may not use (12 atoms): 19 s on 4 vCPUs (AMD EPYC).", "r²SCAN single point, 2 runs (12 atoms): 9 s (45 k-points, spin-polarised) and 24 s (180 k-points) on 4 vCPUs.", "r²SCAN relaxation (12 atoms, 45 k-points, 4 steps): 7 s on 4 vCPUs (AMD EPYC).", "r²SCAN single point with band energies (12 atoms, 45 k-points, bands at 97 k-points): 6 s on 16 vCPUs (AMD EPYC).", "r²SCAN single point with band energies, 2 runs (12 atoms, 45 k-points): 7 s (bands at 45 k-points) and 8 s (bands at 51 k-points) on 4 vCPUs (AMD EPYC).", "Together these used 6.5 vCPU-minutes."]}}